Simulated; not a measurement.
{"step": "Al(C2H5)3* → Al(C2H5)2* + C2H5*", "covered_by": "F*, 18 in the cell, or 12.9 a nm²", "face": "Al₃Ti(110)", "about": "Part of a network of reactions for the thermal atomic layer deposition of Al3Ti on itself. The slab was cut from the crystal at rev-vdW-DF2's lattice (a = 3.833, c = 8.610 Å), and is 8.1 Å thick, with its lowest 57% of atoms held and Al outermost. In rev-vdW-DF2 it had the lowest surface energy of 23 endings of 9 low-index faces that aren't polar, each in its smallest cell, at chemical potentials midway between those of the film's equilibria with its two neighbouring solids. In rev-vdW-DF2's tests of this slab with Cl, CO and an adatom, a finer k-mesh than the energies' moved an energy of adsorption by up to 0.03 eV (1.9%), a wider cell (where the site was the same) by 0.007 eV (0.5%), and more held layers by 0.07 eV (4.5%), where the percentages are of those energies' mean size.", "method": "Plane-wave PAW DFT in our DFT code. rev-vdW-DF2 made the structures and vibrations, from starts that learned potentials proposed, and r²SCAN+rVV10, optB88-vdW and RPBE are single points on those structures. optB88-vdW is close kin to rev-vdW-DF2, so their agreement shows little. RPBE has no dispersion, so it binds large fragments too weakly, to the slab and to each other. A star marks what is adsorbed. Energies are electronic, with no zero-point energy unless they say so. PET-MAD ran with D3 dispersion. The slab is Al66Ti18, with its lowest 48 atoms held, in a cell of 1.40 nm² by 30 Å, with a dipole correction. Its k-mesh is 2×2 shifted for structures and 3×3 shifted for energies, which are extrapolated from a Gaussian smearing of 0.2 eV. Each energy had a search for lower electronic states. rev-vdW-DF2's also tested for a magnet, and the other methods have spin only where it found one. In a bond or a structure the slab's atoms are marked (s) and the layer's (l), and z is from the slab's highest atom under the layer alone. Atoms count as bonded within 1.22 times the sum of their covalent radii plus 0.1 Å, and hollows of different stacking aren't told apart. Wavenumbers are with the slab held still, so by the reduced mass the stretch of a bond to one of its atoms is too low, by up to about half where that atom is much the lighter. The layer is held still too, so the stretch of a heavy atom's bond to one of its light atoms can be several times too low. The layer's copies are spectators, and whatever the equation names is added to them. Every structure has that same count, which stay whole on the slab but are arranged anew, and its energy is taken against the layer alone, as its own search arranged it, which needn't be the lowest way. What is added can squeeze the spectators into the rest of a small cell, which can cost more than on a wide face at this coverage. Only a metal atom that is added, bare or in a complex, may bond to spectators, and not if one of its ligands is their like. Any other bond to one counts as another species, and so as another step. Whether such a layer would form, or last at a process's temperature, isn't tested here. Each reactant and product is at its lowest found, in a cell of its own with the whole layer. But Al(C2H5)3* was sought by landing the free molecule, so a lower form may lie behind a barrier. A path may pass through such a form, and the values still count from the given one.", "the_layer_alone_in_rev-vdW-DF2": {"copies_by_their_bonds": {"F to 2 Al": 15, "F to 1 Al and 1 Ti": 3}, "it_rebuilds_the_face": "It moves atoms of the slab by up to about 1.4 Å."}, "search": "The learned potential PET-MAD began 18 scans and 40 guesses with the bonds half made, tried tops in 64 further arrangements of the spectators, and refined the lowest.", "known_errors": ["Against 15 barriers of small molecules on Ru, Rh, Ir and NiAl, derived from measurements (three are those of functionals that match molecular beams, one of them RPBE), the mean absolute error was 0.41 eV (46% of the mean size) in rev-vdW-DF2, 0.50 (55%) in r²SCAN+rVV10, 0.35 (39%) in optB88-vdW and 0.16 (18%) in RPBE. On average rev-vdW-DF2 put the 7 from the gas 0.56 eV (77%) too low, the 5 splittings on the surface 0.29 eV (31%) too low and the 3 recombinations 0.28 eV (22%) too high. In rev-vdW-DF2, 29 differences between them of over 0.2 eV (0.87 on average) were 58% off, and 86% had the right sign. So rev-vdW-DF2 missed our pass mark (0.2 eV and 25%, with differences under 50% off and 85% right in sign). RPBE met it. Trends between faces are barely tested. No measured case had a halogen, a precursor or a large ligand, or was on Mo or a silicide.", "In all 26 whole reactions that were checked against tabulated enthalpies (of metal halides, carbonyls and RuO₄), all four methods put the way from the gaseous precursor to the film too far uphill, by a mean 1.6 to 1.9 eV a molecule (47% to 57% of the mean size). Their spread doesn't show this error, and how it's shared among the steps is unknown.", "That check is of clean faces. Among spectators only two values were checked, water's binding among O on Ru and CO's barrier to burning among O on Rh (with 0.44 of a layer, against the measured 0.5), and the mean absolute error was 0.18 eV (20% of the mean size) in rev-vdW-DF2, 0.33 (37%) in r²SCAN+rVV10, 0.18 (21%) in optB88-vdW and 0.27 (30%) in RPBE. These are too few for a pass.", "A lower arrangement may exist. A fragment that is no step's reactant has seldom had such a start.", "Of 161 random states and tops on covered faces, a search twice as long from another seed found one lower by over 0.1 eV for 29 (18%), by 1.12 eV at most, and only a higher one for 25. It found one for 1 of the 2 that had none.", "In 14 random cases with no spin in the narrower cells, VASP's r²SCAN+rVV10 gave the saddles' heights over their two ends within 0.008 eV of this program's on average (1.0% of their mean size), and 0.04 eV at worst."], "outcome": "Its barrier is unknown, which doesn't show that the step is slow. At the top that was found, a spectator had reacted or been pushed off, or an atom of the slab had left its site. That may mean that the layer leaves it no room or reacts with it, or only that the search failed.", "notes": ["On the clean face's lowest proposed path DFT found no saddle, as it only falls towards the products, so there is no top to compare."], "notes_on_the_results": {"doubts": ["Al(C2H5)3*, with the layer, moves an atom of the slab by about 1.78 Å, so it doesn't simply lie on the face as that was cut."]}, "run_times": ["a search for a fragment's layers with the learned potential PET-MAD (114 atoms): 4,804 s on 16 vCPUs (AMD EPYC).", "anneals by molecular dynamics, and relaxations with a learned potential, and not DFT (102 atoms): 100 s on one shared H100.", "relaxations with a learned potential, and not DFT (102 atoms): 2 s on one shared H100.", "rev-vdW-DF2 relaxation of a slab in our DFT code, 4 runs (102 atoms): 60 to 114 s each on 16 vCPUs (AMD EPYC).", "rev-vdW-DF2 single point on a slab in our DFT code, with a search for lower electronic states, 4 runs (102 to 124 atoms): 36 to 820 s each on 16 vCPUs (AMD EPYC, Intel Xeon).", "a search for a fragment's poses with the learned potential PET-MAD (106 atoms): 2,169 s on 16 vCPUs (AMD EPYC).", "a search for a step's saddles with the learned potential PET-MAD, 2 runs (106 to 124 atoms): 1,529 to 3,325 s each on 16 vCPUs (AMD EPYC).", "a search for a fragment's poses among spectators with the learned potential PET-MAD (124 atoms): 2,099 s on 16 vCPUs (Intel Xeon).", "rev-vdW-DF2 search for a saddle and its ends in our DFT code, with the learned potential PET-MAD choosing the steps, 2 runs (124 atoms): 608 to 2,652 s each on 16 vCPUs (AMD EPYC, Intel Xeon).", "r²SCAN+rVV10 single point on a slab in our DFT code, with a search for lower electronic states, 2 runs (102 to 124 atoms): 292 to 506 s each on 16 vCPUs (Intel Xeon).", "optB88-vdW single point on a slab in our DFT code, with a search for lower electronic states, 2 runs (102 to 124 atoms): 66 to 121 s each on 16 vCPUs (AMD EPYC, Intel Xeon).", "RPBE single point on a slab in our DFT code, with a search for lower electronic states, 2 runs (102 to 124 atoms): 30 to 36 s each on 16 vCPUs (AMD EPYC).", "rev-vdW-DF2 relaxation of a held top in our DFT code, with the learned potential PET-MAD choosing the steps (124 atoms): 395 s on 16 vCPUs (Intel Xeon).", "rev-vdW-DF2 force constants of an adsorbate by finite differences in our DFT code, 4 runs (124 atoms): 539 to 1,542 s each on 16 vCPUs (AMD EPYC, Intel Xeon)."]}